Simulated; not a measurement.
{"formula": "NaBa4Sb3O12", "space_group": "Im-3m", "property": "relaxed structure and ground state", "method": {"name": "PBE+D3", "program": "dft", "in_general": "The crystal is relaxed with density functional theory in a plane-wave PAW code, using PBE+D3, with spin. That is PBE, a GGA functional, with the D3(BJ) correction for dispersion forces. DFT starts from a learned potential's guess (PET-MAD or PET-OMat) where that lies near the starting structure, and from the starting structure too where the guess goes far. A few collinear magnetic orders are tried wherever a moment survives, and the relaxation keeps the starting symmetry unless such an order lowers it. All this is at 0 K, for perfectly ordered crystals, without zero-point energy, spin–orbit coupling or a Hubbard U."}, "structure": {"cell": {"a": 8.329}, "sites": [["Na", "2a", 0, 0, 0], ["Ba", "8c", 0.25, 0.25, 0.25], ["Sb", "6b", 0, 0.5, 0.5], ["O", "12d", 0.25, 0, 0.5], ["O", "12e", 0.2711, 0, 0]], "relaxed_in": "PBE+D3", "starting_structure": "a measured one from the Crystallography Open Database", "before_relaxation": {"space_group": "Im-3m", "cell": {"a": 8.279}, "sites": [["Na", "2a", 0, 0, 0], ["Ba", "8c", 0.25, 0.25, 0.25], ["Sb", "6b", 0, 0.5, 0.5], ["O", "12d", 0.25, 0, 0.5], ["O", "12e", 0.2714, 0, 0]]}}, "values": {"volume_Å3_per_atom": 14.44, "density_g_per_cm3": 6.49, "formation_energy_eV_per_atom": -2.22, "band_gap_eV": 1.8, "magnetic_order": "none"}, "measured": ["Measured at 298 K: a = 8.279 Å (Reis and Jacobson, Acta Crystallographica C, 1993; COD 2001366). The relaxed volume is 1.8% larger. In the measured cell, the relaxed fractional coordinates put every atom within 0.01 Å of its measured place."], "notes_on_the_results": {"notes": ["Relaxed NaBa₄Sb₃O₁₂: space group Im-3m, 20 atoms in the primitive cell, 14.44 Å³ per atom, 6.49 g/cm³", "Neighbours: Na has 6 O at 2.26 Å [NaO₆ octahedron]. Ba has 12 O (6 at 2.94 and 6 at 2.95 Å) [BaO₁₂ cuboctahedron]. Sb has 6 O (2 at 1.91 and 4 at 2.08 Å) [SbO₆ octahedron]. O1 has 2 Sb at 2.08 Å (180° apart) and 4 Ba at 2.94 Å. O2 has 1 Sb at 1.91 Å, 1 Na at 2.26 Å and 4 Ba at 2.95 Å. The shortest Na–Ba distance is 3.61 Å and Ba–Sb 3.61 Å.", "Formation energy: −2.220 eV per atom, from bcc Na (space group Im-3m), bcc Ba (space group Im-3m), rhombohedral Sb (space group R-3m) and O₂ molecules.", "Magnetism: no moments survive from a start with parallel spins.", "Band gap (PBE+D3): 1.80 eV. Whether it is direct is left open, since the calculated cell is nearly 4 copies of a smaller one, whose bands it folds together."]}, "run_times": {"this_calculation": ["PBE+D3 single point, 2 runs (20 atoms): 8 s (5×5×5 k-mesh) and 21 s (32 k-points, spin-polarised) on 4 vCPUs (Intel Xeon).", "PBE+D3 relaxation (20 atoms, 32 k-points, 5 steps): 18 s on 4 vCPUs (AMD EPYC).", "PBE+D3 single point with band energies, 2 runs (20 atoms, 32 k-points): 4 s (bands at 4 k-points) and 15 s (bands at 20 k-points) on 4 vCPUs.", "s-dftd3, D3 dispersion energies at several volumes (20 atoms): 1 s on 4 vCPUs (AMD EPYC).", "Together these used 4.5 vCPU-minutes."]}}